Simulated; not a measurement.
{"formula": "In3AlO6", "space_group": "R-3", "property": "point defect", "of": {"defect": "interstitial H"}, "method": {"name": "r²SCAN supercell at one k-point, searched from several starting structures in PBEsol, corrected for its size, and set against HSE06's band edges", "program": "VASP 6.6.1, with our DFT code for the band edges and the permittivity, and pydefect 0.10.1 for the correction", "known_error": "Hydrogen's levels were 0.07 eV from measured ones on average in eight semiconductors, though in wide gaps it came out deep where a shallow state is also seen; formation energies were 0.5 eV off for Schottky and Frenkel pairs, nearly all in halides, and a like calculation of neutral oxygen vacancies was 0.8 eV off."}, "notes": ["Charges from +1 to −1 were calculated, in a supercell of 80 atoms whose images lie 10.5 Å apart. There, at one mean-value k-point, away from Γ, VASP relaxed twelve defect structures with PBEsol, and then, with r²SCAN, the best at each charge that the defect held. A relaxation stops, often at its first step in the second functional, once it is predicted to gain under 4 meV more in the first or 8 meV in the second, and that gain is counted. One that runs out of steps may have up to 50 meV left. The size correction (after Kumagai and Oba) uses a static permittivity of 10.0 to 11.1 by axis.", "Only its likeliest places were calculated, so a lower one may have been missed. Only the nearest neighbours are listed, so longer bonds may be left out. HSE06 often makes so wide a gap too narrow, by a few tenths of an eV or, in the widest, by over 2 eV, so levels may lie further from one edge or both than is given, and one just inside the true gap may be missed. The edges' error also passes into the formation energies of charged states, and of those with a shallow or localised carrier.", "The remaining notes are on the crystal's structure and ground state.", "The gap of an oxide of Zn, Cd, In or tetravalent Sn in r²SCAN is often half the real one."], "caution": "Some of these results are doubtful; see the notes after them.", "structure": {"cell": {"a": 8.851, "c": 10.459}, "sites": [["In", "18f", 0.0422, 0.267, 0.2066], ["Al", "3a", 0, 0, 0], ["Al", "3b", 0, 0, 0.5], ["O", "18f", 0.0246, 0.1979, 0.4031], ["O", "18f", 0.0265, 0.1829, 0.8877]], "relaxed_in": "r²SCAN", "starting_structure": "a calculated one from the Alexandria database"}, "values": {"host_band_gap_eV": 3.34, "stable_charges": [1, 0], "transition_levels": [{"charges": "+1/0", "above_valence_band_eV": 3.31, "below_conduction_band_eV": 0.03, "kind": "shallow donor"}], "formation_energy_with_fermi_level_at_valence_band_top_eV": {"+1": -1.58, "0": 1.72}, "formation_energy_with_fermi_level_in_mid_gap_eV": 0.08, "growth_for_these_energies": {"favours_the_defect": "most", "chemical_potentials_from_elements_at_0_K_eV": {"H": -0.71}, "in_equilibrium_with": ["H₂ gas at 1000 K and 1 bar"]}}, "ground_state": {"method": "r²SCAN", "program": "our DFT code", "energy_above_hull_meV_per_atom": 25, "magnetic_order": "none"}, "notes_on_the_results": {"notes": ["Aligned by the mean electrostatic potential, HSE06's valence-band top lies 0.76 eV below r²SCAN's, and its conduction-band bottom 0.20 eV above r²SCAN's, whose gap is 2.38 eV with the supercell's settings. Unless it is said below, a deep level stays put while those edges move, so its depth changes by that edge's shift.", "The level (+1/0) is shallow: no deeper state of its electron was found by a search that began in PBEsol, and a hydrogen-like model with a calculated band mass of 0.25 free-electron masses binds it by roughly 0.03 eV.", "At a charge of +1, it has 1 O at 0.98 Å.", "With the Fermi level at the valence-band top, the formation energy is 6.30 eV at a charge of −1. By these runs that charge is never stable, and in a larger cell the defect may not keep it.", "H₂ is taken as no richer than at 1000 K and 1 bar, and all else is at 0 K. Steam and hydrogen's other gaseous compounds are counted only as solids at 0 K, so in a crystal that hydrogen reduces easily the true formation energy is higher. With the Fermi level less than 1.58 eV above the valence-band top its energy is below zero, so it would form until it had pushed the Fermi level back."]}, "run_times": {"this_property": ["Our DFT code, r²SCAN single point (20 atoms, 54 k-points): 8 s on 4 vCPUs (AMD EPYC).", "Our DFT code, HSE06 single point with band energies (20 atoms, 54 k-points, bands at 2 k-points): 81 s on 16 vCPUs (AMD EPYC).", "Our DFT code, r²SCAN single point with band energies (20 atoms, 81 k-points, bands at 4 k-points): 9 s on 4 vCPUs (AMD EPYC).", "Our DFT code, r²SCAN DFPT Γ-point phonons, permittivity and Born charges with their ground state (20 atoms, 81 k-points, further k-points of its own for the field's response): 68 s on 16 vCPUs (AMD EPYC).", "pydefect, finite-size charge corrections, 12 runs: 2 s each on 4 vCPUs (Intel Xeon), summing to 24 s.", "Its runs, timed or not, include those on the perfect crystal, and any on an element, but not those behind its hull of competing phases."]}}